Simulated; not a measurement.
{"formula": "Ca2Ir3PdSn4", "space_group": "P-4m2", "property": "optical response and colour of a metal", "method": {"name": "r²SCAN", "program": "dft", "known_error": "In our tests on 21 metals, its reflectance near 633 nm missed the measured one by 4 percentage points in the median, but by 19 to 28 in copper, TiN and AuAl₂, and in an earlier test by 38 in VN."}, "notes": ["The spectrum is that of independent particles, without local fields or spin–orbit coupling. The free electrons' damping isn't calculated, but taken as 0.1 eV. The transitions between bands are smeared by 0.1 eV, and their lifetimes, which would smooth peaks and dips, are left out.", "A reflectance is a flat surface's at normal incidence, and the colour is that of its mirror reflection in daylight. They and ε are means over polarisations. The film is free-standing and has that mean ε, and the sunlight is AM1.5G. The sphere is far smaller than the wavelength, and a value for a range is a mean over photon energy.", "The lowest plasmon is taken as the first energy at which ε₁ rises through zero with an ε₂ under 2, or under 5 if that zero is sharp. The strongest peak of energy loss can lie far higher. Over 8 eV ε₁ often grazes zero, so the plasmon can be many eV wide, and another zero could have counted. Its energy hasn't been tested against measurement."], "structure": {"cell": {"a": 4.463, "c": 10.887}, "sites": [["Ca", "2g", 0, 0.5, 0.2475], ["Ir", "1a", 0, 0, 0], ["Ir", "2g", 0, 0.5, 0.6325], ["Pd", "1b", 0.5, 0.5, 0], ["Sn", "1c", 0.5, 0.5, 0.5], ["Sn", "1d", 0, 0, 0.5], ["Sn", "2g", 0, 0.5, 0.8701]], "relaxed_in": "r²SCAN", "starting_structure": "a calculated one from the Alexandria database"}, "values": {"unscreened_plasma_energy_of_free_electrons_eV": 3.71, "least_unscreened_plasma_energy_over_polarisations_eV": 2.52, "polarisation_of_plasmon_and_onset": "across c", "lowest_plasmon_eV": 12.83, "interband_onset_eV": null, "reflectance_percent": {"450 nm": 46, "550 nm": 54, "633 nm": 62, "650 nm": 64}, "permittivity_at_633_nm": {"ε1": -7.6, "ε2": 10}, "interband_ε2": {"0.5 eV": 84, "0.75 eV": 61, "1 eV": 39, "1.25 eV": 34, "1.5 eV": 22, "2 eV": 10, "3 eV": 7.6, "5 eV": 5.8}, "plasmonic_quality_−ε1/ε2_at_633_nm": 0.73, "colour_CIELAB": {"L*": 79, "a*": 2, "b*": 9, "C*": 9}, "sunlight_absorbed_by_an_opaque_piece_percent": 37, "daylight_through_a_10_nm_film_percent": 39, "width_of_hyperbolic_range_eV": 0.0, "absorption_of_a_small_sphere_in_water_um2_per_um3": {"400 to 700 nm": 27, "700 to 1350 nm": 4.9}, "mean_interband_ε2_from_800_to_2500_nm": 46}, "ground_state": {"method": "r²SCAN", "program": "dft", "energy_above_hull_meV_per_atom": 40, "magnetic_order": "none"}, "notes_on_the_results": {"notes": ["The free electrons' plasma energy is 3.71 eV (4.2 across c and 2.5 along c). The plasmon is given for light polarised across c, where the crystal conducts best. That polarisation's ε₁ first rises through zero at 3.73 eV, but with an ε₂ of 5.8 that is too damped to count as a plasmon. The lowest zero that is sharp, or has little loss, is the plasmon at 12.83 eV.", "Up to 8 eV, the mean ε₂ of the transitions between bands has a local peak of 6.8 at 6.2 eV. For light polarised across c, the ε₂ of the transitions between bands is already over 1 at 0.3 eV, the lowest energy that is looked at, so no onset is given. A clear window, in which it stays under 1 just above the plasmon, is looked for only where the plasmon lies under 5 eV.", "At 633 nm, by axis, ε is −4.8 + 11i across c and −13 + 9.2i along c. Depending on the polarisation, it reflects 55% across c and 75% along c, a contrast of 20 points.", "The absorption of a small sphere of it in water has no strong, clear peak between 0.5 and 5 eV. The sphere's plasmon needs ε₁ near −3.5 and a small ε₂.", "From 6.65 eV to 7.09 eV, ε₁ is negative for one polarisation and positive for another, and that is the widest of several such stretches. But to count as hyperbolic it has to be larger in size than ε₂ in both, and no such range is 0.05 eV wide. Within that stretch it comes nearest at 6.96 eV, where ε is −0.41 + 6.0i across c and 0.38 + 5.2i along c."]}, "run_times": {"this_property": ["r²SCAN single point with independent-particle optics (10 atoms, 294 k-points, 147-point k-mesh for the optics, 169 bands, k·p interpolation between the k-points): 2.6 min on 4 vCPUs (AMD EPYC)."]}}